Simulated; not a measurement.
{"formula": "Rb3NpSn2Te6", "space_group": "C2/m", "property": "Mössbauer parameters", "of": {"nucleus": "237Np"}, "method": {"name": "r²SCAN+rVV10", "program": "dft", "known_error": "In our tests its isomer shifts missed 6 measured ones by 6 mm/s on average, of a range of 92."}, "notes": ["The parameters are for atoms at rest. They are calculated with harder PAW data than usual. Velocities are for the γ ray of 59.54 keV. The coupling is eQVzz, for the ground level's tabulated quadrupole moment Q of +3886 mb (Stone, IAEA, INDC(NDS)-0833, 2021).", "The isomer shift is against NpAl₂, from the density at the nucleus by a straight line that is fitted to the measured shifts of 6 sites. So few sites, of which only one is in a metal, make the known error itself unsure. The one of Np(VI) was missed by 16 mm/s when it was left out of the fit. We haven't compared this nucleus's calculated couplings with measured ones.", "Spin–orbit coupling is left out, which can move the gradients at and beside Np, Sn and Te. In our tests it moved some heavy elements' by next to nothing, and Bi's in Bi₂Se₃ by over half.", "The gradients are those of the magnetic state, whose order, uneven filling of the orbitals or slight distortion can give a site a gradient or an asymmetry that the structure's symmetry forbids.", "The remaining notes are on the crystal's structure and ground state.", "A partly filled 5f shell has several states in r²SCAN, and a calculation can end in one that is up to 0.1 eV per atom above the lowest, with another gap and another ranking of the magnetic orders. In our tests, r²SCAN's volumes for metals with moments on uranium, plutonium or americium ran from 6% too small to 15% too large.", "The ground state's moments on neptunium are the spins alone, without the orbital moments that spin–orbit coupling brings. The real moments on neptunium, and their order, may be quite different, and in many such metals they vanish.", "r²SCAN+rVV10 can give a metal moments that are too large, or that the real one lacks, and can choose the wrong order."], "caution": "The crystal's structure or ground state is in some doubt; see the notes after the results.", "structure": {"cell": {"a": 7.891, "b": 13.677, "c": 8.757, "beta": 107.48}, "sites": [["Rb", "2a", 0, 0, 0], ["Rb", "4g", 0, 0.3295, 0], ["Np", "2d", 0, 0.5, 0.5], ["Sn", "4h", 0, 0.166, 0.5], ["Te", "4i", 0.2406, 0, 0.6993], ["Te", "8j", 0.2287, 0.337, 0.6979]], "relaxed_in": "r²SCAN+rVV10", "starting_structure": "a calculated one from the Alexandria database"}, "values": {"sites": {"Np": {"isomer_shift_mm_per_s": 3, "quadrupole_coupling_mm_per_s": null}}}, "ground_state": {"method": "r²SCAN+rVV10", "program": "dft", "energy_above_hull_meV_per_atom": 51, "magnetic_order": "antiferromagnetic"}, "notes_on_the_results": {"notes": ["At Np the calculation gives a quadrupole coupling eQVzz of +13.96 mm/s, from Vzz = +7.13 at 57° to its shortest bond (to Te) and η = 0.08, with Vzz in 10²¹ V/m².", "No quadrupole coupling is given as a value, since the f shell may be partly filled, and this calculation can't be relied on for which of its orbitals are filled.", "No hyperfine field is given, since at Np it usually comes mostly from the 5f electrons' orbital moment, which needs spin–orbit coupling.", "The remaining notes are on the crystal's structure and ground state.", "The ground state's Fermi level lies about 0.3 eV below a gap of about 0.3 eV, with 2 holes between them for every 24 atoms. DFT can miss strong correlation in the 5f bands of neptunium, so the real states at the Fermi level may be quite different."]}, "run_times": {"this_property": ["r²SCAN+rVV10 single point with electric field gradients, 2 runs (24 atoms, spin-polarised, 800 eV cutoff): 12 min (120 k-points) and 19 min (224 k-points) on 32 vCPUs (Intel Xeon)."]}}